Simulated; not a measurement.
{"formula": "SnS2", "space_group": "R-3m", "property": "point defect", "of": {"defect": "Sb on Sn's site", "site": ["Sn", "3a", 0, 0, 0]}, "method": {"name": "r²SCAN+rVV10 supercell at one k-point, searched from several starting structures in PBEsol, corrected for its size, and set against HSE06's band edges", "program": "VASP 6.6.1, with our DFT code for the band edges and the permittivity, and pydefect 0.10.1 for the correction", "known_error": "Twenty donors' levels were 0.15 eV from measured ones on average, but the seven deeper than 0.1 eV were 0.4 off and the worst 1.4; formation energies were 0.5 eV off for Schottky and Frenkel pairs, nearly all in halides, and a like calculation of neutral oxygen vacancies was 0.8 eV off."}, "notes": ["Charges from +1 to −1 were calculated, in a supercell of 63 atoms whose images lie 9.7 Å apart. There, at one mean-value k-point, away from Γ, VASP relaxed eleven defect structures with PBEsol, and then, with r²SCAN+rVV10, the best at each charge that the defect held. A relaxation stops, often at its first step in the second functional, once it is predicted to gain under 4 meV more in the first or 8 meV in the second, and that gain is counted. One that runs out of steps may have up to 50 meV left. The size correction (after Kumagai and Oba) uses a static permittivity of 5.6 to 16.9 by axis. Of two sites it is on the one that is lowest at a charge of +1, by 0.00 eV in PBEsol. Its other charges were started only there, and on another site its levels may differ.", "Only the nearest neighbours are listed, so longer bonds may be left out.", "The remaining notes are on the crystal's structure and ground state.", "The gap in r²SCAN+rVV10 is typically 20 to 30% too narrow, by our tests."], "values": {"host_band_gap_eV": 2.27, "stable_charges": [1, 0, -1], "transition_levels": [{"charges": "+1/0", "above_valence_band_eV": 1.44, "below_conduction_band_eV": 0.83}, {"charges": "0/-1", "above_valence_band_eV": 1.88, "below_conduction_band_eV": 0.39}], "formation_energy_with_fermi_level_at_valence_band_top_eV": {"+1": -0.95, "0": 0.49, "-1": 2.36}, "formation_energy_with_fermi_level_in_mid_gap_eV": 0.18, "growth_for_these_energies": {"favours_the_defect": "most", "chemical_potentials_from_elements_at_0_K_eV": {"Sb": -0.8, "Sn": -1.56}, "in_equilibrium_with": ["elemental S", "solid Sb₂S₃ from the Materials Project"]}, "unpaired_electrons": {"+1": 0, "0": 1, "-1": 0}, "capture_of_a_carrier": {"charge_before": 0, "captures": "hole", "zero_phonon_line_eV": 1.44, "relaxation_energy_eV": 0.36, "mean_phonon_energy_meV": 32, "huang_rhys_factor": 11.0, "classical_barrier_to_nonradiative_capture_eV": 0.83, "emission_peak_if_radiative_eV": 1.08, "emission_width_at_300_K_eV": 0.34}}, "structure": {"cell": {"a": 3.661, "c": 53.699}, "sites": [["Sn", "3a", 0, 0, 0], ["Sn", "6c", 0, 0, 0.4445], ["S", "6c", 0, 0, 0.1385], ["S", "6c", 0, 0, 0.2494], ["S", "6c", 0, 0, 0.3606]], "relaxed_in": "r²SCAN+rVV10", "starting_structure": "a calculated one from the Materials Cloud three-dimensional crystals database, as copied in the data set Massive Atomic Diversity"}, "ground_state": {"method": "r²SCAN+rVV10", "program": "our DFT code", "energy_above_hull_meV_per_atom": 0, "magnetic_order": "none"}, "notes_on_the_results": {"notes": ["Aligned by the mean electrostatic potential, HSE06's valence-band top lies 0.39 eV below r²SCAN+rVV10's, and its conduction-band bottom 0.19 eV above r²SCAN+rVV10's, whose gap is 1.69 eV with the supercell's settings. These values leave out spin–orbit coupling, which hardly changes the ground state's gap. Unless it is said below, a deep level stays put while those edges move, so its depth changes by that edge's shift.", "At a charge of +1, it has 6 S at 2.54 Å, where Sn had 6 S at 2.57 Å. At a charge of 0, with one unpaired electron and 91% of the atoms' spin on one Sb and six S, it has 6 S at 2.62 Å, where Sn had 6 S at 2.57 Å. At a charge of −1, it has 6 S at 2.71 Å, where Sn had 6 S at 2.57 Å.", "At a charge of 0 the defect can capture a hole from the valence-band top, which frees 1.44 eV. The atoms then move, by 1.5 amu^½ Å in mass-weighted distance, and give 0.36 eV to phonons, so the emission peaks at 1.08 eV. Of that relaxation, 0.13 eV is the correction for the cell's size, mostly for the ions' polarisation beyond it. The motion and its forces are only those within the cell. By the forces that set off that motion, the phonons' mean energy is 32 meV, and so the Huang–Rhys factor is 11. That makes the band 0.25 eV wide at half its height in the cold, and 0.34 eV at 300 K. The two states' parabolas cross 0.83 eV up, which is the classical barrier to capture without light. Any error in HSE06's gap passes into these energies. Stiff modes rule the phonons' mean energy, so the Huang–Rhys factor is a lower bound. In our tests in GaN, this method's emission peaks were 0.15 to 0.9 eV too low.", "With the Fermi level less than 0.95 eV above the valence-band top its energy is below zero, so it would form until it had pushed the Fermi level back."]}, "run_times": {"this_property": ["Our DFT code, r²SCAN single point, 2 runs (9 atoms): 4 s (49 k-points) and 8 s (200 k-points) on 4 vCPUs (AMD EPYC).", "Our DFT code, r²SCAN single point with band energies, 3 runs (9 atoms): from 6 s (49 k-points, bands at 28 k-points) to 8 s (49 k-points, bands at 39 k-points) on 4 vCPUs (AMD EPYC), summing to 21 s.", "Our DFT code, HSE06 single point with band energies (9 atoms, 49 k-points, bands at 2 k-points): 26 s on 16 vCPUs (AMD EPYC).", "Our DFT code, r²SCAN DFPT Γ-point phonons, permittivity and Born charges with their ground state (9 atoms, 100 k-points, further k-points of its own for the field's response): 23 s on 16 vCPUs (AMD EPYC).", "pydefect, finite-size charge corrections, 13 runs: 2 to 4 s each on 4 vCPUs, summing to 40 s.", "Its runs, timed or not, include those on the perfect crystal, and any on an element, but not those behind its hull of competing phases."]}}